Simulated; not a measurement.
{"formula": "Na2Ce2Br7", "space_group": "Imm2", "property": "Bader charges", "method": {"name": "r²SCAN+U (U = 1 eV on Ce), with Bader's analysis of the density", "program": "our DFT code", "known_error": "In our tests on over 100 crystals, our DFT code's and VASP's mean charges of an element differed by 0.01 e in the median, and by about 0.3 e at most, in perchlorates, where our DFT code's match a calculation with all the electrons."}, "notes": ["Sites are numbered by element in the order of the structure's list, and are given only where an element's atoms differ by 0.05 e or more.", "A Bader charge is not an oxidation state: in a salt it's usually smaller, and in an alloy it also counts how the atoms share the space.", "Our own script averages the atoms' charges, and gives any maximum of the density on a bond between two like atoms of a non-metal or metalloid to those atoms.", "The remaining notes are on the crystal's structure and ground state.", "In our tests on UO₂, CeO₂ and CeF₃, the gap in r²SCAN+U was about 1 to 3 eV too narrow (against the measured gaps in Chen and Kaltsoyannis, J. Phys. Chem. C 126, 11426, 2022; Lukens et al., Chemical Science, 2023; and Itoh et al., Journal of Luminescence, 2009).", "r²SCAN+U can choose the wrong magnetic order, or give one to a crystal that really has none."], "caution": "The crystal's structure or ground state is in some doubt; see the notes after the results.", "structure": {"cell": {"a": 4.333, "b": 15.957, "c": 9.371}, "sites": [["Na", "4d", 0, 0.2345, 0], ["Ce", "2a", 0, 0, 0.2634], ["Ce", "2b", 0, 0.5, 0.1969], ["Br", "2a", 0, 0, 0.927], ["Br", "4d", 0, 0.1077, 0.529], ["Br", "4d", 0, 0.3169, 0.3052], ["Br", "4d", 0, 0.3747, 0.6994]], "relaxed_in": "r²SCAN+U (U = 1 eV on Ce)", "starting_structure": "a calculated one from the Alexandria database"}, "values": {"mean_charges_e": {"Na": 0.9, "Ce": 1.8, "Br": -0.77}, "charges_of_unlike_sites_e": {"Br1": -0.74, "Br2": -0.77, "Br3": -0.79, "Br4": -0.76}, "mean_basin_volumes_Å3": {"Na": 10.8, "Ce": 22.6, "Br": 36.7}}, "ground_state": {"method": "r²SCAN+U", "program": "our DFT code", "energy_above_hull_meV_per_atom": 43, "magnetic_order": "ferromagnetic", "kind_of_order_is_decided_in_this_method": false}, "notes_on_the_results": {"notes": ["The remaining notes are on the crystal's structure and ground state.", "The magnetic order is undecided, since the lowest states are too close to rank with confidence.", "The magnetic order is in doubt, since the runs that ranked the orders may have filled the orbitals differently.", "An order of the f orbitals shifts atoms by up to 0.03 Å, which is averaged out in the structure that is given."]}, "run_times": {"this_property": ["Our DFT code, r²SCAN+U single point with Bader charges (11 atoms, 135 k-points, spin-polarised): 3.2 min on 16 vCPUs (Intel Xeon)."]}}